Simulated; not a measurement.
{"formula": "CaPaCl6", "space_group": "R-3", "property": "electric field gradients and quadrupole couplings", "method": {"name": "r²SCAN+rVV10", "program": "dft", "known_error": "In our tests on 74 crystals, none a known magnet or with a U, 83 quadrupole couplings lay typically 10% from the measured ones, but small ones can be far off, and in four salts with nearly degenerate d orbitals Fe's Mössbauer splittings were mostly 1.6 to 3 times too large."}, "notes": ["The gradients are for atoms at rest. Vzz is the tensor's principal value of largest size. A coupling is the size of eQVzz/h, for the isotope's tabulated quadrupole moment Q (Stone, IAEA, INDC(NDS)-0833, 2021).", "Spin–orbit coupling is left out, which can move the gradients at and beside Pa. In our tests it moved some heavy elements' by next to nothing, and Bi's in Bi₂Se₃ by over half.", "The gradients are those of the magnetic state, whose order, uneven filling of the orbitals or slight distortion can give a site a gradient or an asymmetry that the structure's symmetry forbids. Where it makes a site's atoms differ, the largest is given. An NQR line leaves out the hyperfine field of that order, which would split it.", "The remaining notes are on the crystal's structure and ground state.", "Few compounds of Pa have been made, so a missing competing phase is likelier than usual.", "A partly filled 5f shell has several states in r²SCAN, and a calculation can end in one that is up to 0.1 eV per atom above the lowest, with another gap and another ranking of the magnetic orders.", "r²SCAN puts the filled 5f levels of protactinium too high and the empty ones too low, so the real gap may be much wider than r²SCAN's, as it was by 1.5 to 2 eV in our tests of three dioxides.", "With spin–orbit coupling a gap in r²SCAN+rVV10 is usually too narrow, so it needn't be nearer the real one than the gap without.", "r²SCAN+rVV10 can choose the wrong magnetic order, or give one to a crystal that really has none."], "caution": "The crystal's structure or ground state is in some doubt; see the notes after the results.", "values": {"sites": {"Ca": {"Vzz_1e21_V_per_m2": -0.079, "asymmetry": 0.0, "isotope": "43Ca", "quadrupole_coupling_size_MHz": 0.078, "highest_NQR_line_MHz": 0.017}, "Pa": {"Vzz_1e21_V_per_m2": null}, "Cl": {"Vzz_1e21_V_per_m2": 4.97, "asymmetry": 0.35, "Vzz_axis": "at 19° to its shortest bond (to Pa)", "isotope": "35Cl", "quadrupole_coupling_size_MHz": 9.82, "highest_NQR_line_MHz": 5.01}}}, "structure": {"cell": {"a": 6.545, "c": 18.582}, "sites": [["Ca", "3a", 0, 0, 0], ["Pa", "3b", 0, 0, 0.5], ["Cl", "18f", 0.0077, 0.3309, 0.2491]], "relaxed_in": "r²SCAN+rVV10", "starting_structure": "a calculated one from the Alexandria database"}, "ground_state": {"method": "r²SCAN+rVV10", "program": "dft", "energy_above_hull_meV_per_atom": 23, "magnetic_order": "ferromagnetic", "kind_of_order_is_decided_in_this_method": false}, "notes_on_the_results": {"notes": ["In 10²¹ V/m², Vzz comes out as −2.41 (asymmetry 0.00) at Pa. That isn't given as a value, since the f shell may be partly filled, and this calculation can't be relied on for which of its orbitals are filled.", "By Löwdin's projections, Cl's p orbital along the axis of Vzz holds 1.73 electrons, and the two across it 1.83 each on average. These counts move charge from anions to cations, so they compare only between sites with like neighbours, and to about 0.03 electron. In our tests an imbalance of under 0.2 electron followed the gradient poorly.", "The remaining notes are on the crystal's structure and ground state.", "The ground state's moments on protactinium are the spins alone, without the orbital moments that spin–orbit coupling brings. The real moments on protactinium, and their order, may be quite different, or they may vanish.", "The magnetic order is undecided, since the lowest states are too close to rank with confidence.", "The gap depends on the order: in r²SCAN+rVV10 and on the same k-points, another state, with opposed spins and no net moment, has a gap that is 0.05 eV wider."]}, "run_times": {"this_property": ["r²SCAN+rVV10 single point with electric field gradients (8 atoms, 196 k-points, spin-polarised): 19 s on 16 vCPUs (Intel Xeon).", "r²SCAN+rVV10 single point (8 atoms, 196 k-points, spin-polarised): 24 s on 16 vCPUs (Intel Xeon).", "Together these used 11 vCPU-minutes."]}}